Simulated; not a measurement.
{"formula": "CsC2N5", "space_group": "C2/c", "property": "Seebeck coefficient against doping and temperature", "of": {"carriers": "holes"}, "method": {"name": "Boltzmann equation at a constant relaxation time, on r²SCAN's bands with spin–orbit coupling", "program": "The DFT code and BoltzTraP2 26.3.1", "known_error": "In our only tests with gaps over 1 eV in r²SCAN, on three oxides and TiCoSb, whose gaps reach 2.2 eV, it fell short of all 14 measured coefficients, typically by a third."}, "notes": ["BoltzTraP2 interpolated the bands from 81 k-points that symmetry leaves distinct, and misses further points near the edges by about 1 meV.", "Each mass is that of one parabolic band with as many holes and the same conductivity or Seebeck coefficient.", "While one sign of carrier conducts, the coefficient depends on how the relaxation time changes with energy, and not on its length. The second set of values has scattering in proportion to the density of states, which in doped crystals missed measurements by more, nearly always falling short, and sometimes had the wrong sign.", "Doping only moves the Fermi level in the static crystal's bands, which is crude at 10²¹ per cm³. Phonon drag and polarons are left out, and whether the crystal can be so doped or so heated isn't calculated.", "The remaining notes are on the crystal's structure and ground state.", "The gap in r²SCAN is typically 20 to 30% too narrow, by our tests."], "caution": "Some of these results are doubtful; see the notes after them.", "values": {"net_doping_per_cm3": [1e+18, 1e+19, 1e+20, 1e+21], "seebeck_coefficient_microvolt_per_K": {"300 K": [748, 550, 352, 152], "600 K": [789, 590, 392, 190], "900 K": [818, 619, 421, 221]}, "seebeck_coefficient_with_scattering_by_density_of_states_microvolt_per_K": {"300 K": [736, 538, 341, 157], "600 K": [784, 586, 387, 185], "900 K": [806, 607, 408, 207]}, "seebeck_coefficient_by_axis_microvolt_per_K": {"best conducting": {"300 K": [755, 557, 358, 157], "600 K": [786, 587, 388, 185], "900 K": [806, 607, 408, 206]}, "second": {"300 K": [704, 506, 308, 112], "600 K": [788, 590, 393, 204], "900 K": [850, 652, 454, 262]}, "third": {"300 K": [718, 520, 322, 128], "600 K": [850, 652, 455, 274], "900 K": [923, 725, 527, 334]}}, "conductivity_over_relaxation_time_1e18_per_ohm_m_s": {"300 K": [0.0036, 0.036, 0.36, 3.3], "600 K": [0.0027, 0.027, 0.27, 2.5], "900 K": [0.002, 0.02, 0.2, 1.9]}, "conductivity_over_relaxation_time_by_axis_1e18_per_ohm_m_s": {"best conducting": {"300 K": [0.0092, 0.092, 0.92, 8.8], "600 K": [0.0071, 0.071, 0.71, 6.6], "900 K": [0.0051, 0.051, 0.51, 4.7]}, "second": {"300 K": [0.0012, 0.012, 0.11, 0.84], "600 K": [0.00071, 0.0071, 0.07, 0.62], "900 K": [0.00057, 0.0057, 0.057, 0.54]}, "third": {"300 K": [0.00046, 0.0046, 0.045, 0.36], "600 K": [0.00037, 0.0037, 0.036, 0.35], "900 K": [0.00041, 0.0041, 0.041, 0.42]}}, "fermi_level_below_the_valence_band_top_eV": {"300 K": [-0.17, -0.11, -0.05, 0.02], "600 K": [-0.39, -0.27, -0.15, -0.02], "900 K": [-0.62, -0.44, -0.26, -0.07]}, "conductivity_mass_in_electron_masses": {"300 K": [7.8, 7.8, 7.9, 8.4], "600 K": [10, 10, 10, 11], "900 K": [14, 14, 14, 15]}, "seebeck_mass_in_electron_masses": {"300 K": [7.2, 7.2, 7.1, 6.2], "600 K": [4.9, 4.9, 4.9, 4.4], "900 K": [4.1, 4.1, 4.1, 3.8]}, "highest_power_factor_over_relaxation_time_1e10_W_per_m_K2_s": {"300 K": 8.1, "600 K": 9.2, "900 K": 9.2}, "doping_at_that_power_factor_per_cm3": {"300 K": 7e+20, "600 K": 1e+21, "900 K": 1e+21}, "seebeck_coefficient_at_that_power_factor_microvolt_per_K": {"300 K": 182, "600 K": 194, "900 K": 221}, "gap_of_these_bands_eV": 4.69}, "structure": {"cell": {"a": 8.424, "b": 11.095, "c": 6.908, "beta": 120.76}, "sites": [["Cs", "4e", 0, 0.1122, 0.25], ["C", "4e", 0, 0.5779, 0.25], ["C", "4e", 0, 0.7052, 0.25], ["N", "4e", 0, 0.8095, 0.25], ["N", "8f", 0.0871, 0.3981, 0.2758], ["N", "8f", 0.147, 0.4894, 0.7937]], "relaxed_in": "r²SCAN", "starting_structure": "a measured one from the Crystallography Open Database"}, "ground_state": {"method": "r²SCAN", "program": "dft", "energy_above_hull_meV_per_atom": 246, "magnetic_order": "none"}, "notes_on_the_results": {"notes": ["The holes are so heavy that they may hop rather than move in bands, which the calculation assumes.", "The bands have a gap of 4.69 eV, against a gap of 4.69 eV without spin–orbit coupling.", "Within 0.3 eV of their top, the valence bands have maxima at Γ (one valley), at the zone-boundary point k = (0, 0, 0.5) (one valley, 0.17 eV lower) and at the zone-boundary point k = (0.5, 0.5, 0) (one valley, 0.25 eV lower). Here k is in the reciprocal axes of the conventional cell. Valleys with a barrier of under 15 meV between them count as one.", "The values without an axis are for grains of all orientations side by side. In so low a symmetry the axes are the conductivity's principal ones, which are found anew at each doping and temperature. It can conduct under 5% as well along the third as it does at best, so the coefficient there is of little use.", "The highest power factor is sought among the dopings of 10¹⁷ to 10²¹ per cm³ that give the coefficient the carriers' own sign, and leave the Fermi level within 0.5 eV of the gap. At 900 K it is still rising at one of those limits."]}, "run_times": {"this_property": ["r²SCAN+SOC single point with band energies, 2 runs (16 atoms, 36 k-points): 17 s (bands at 48 k-points) and 18 s (bands at 65 k-points) on 16 vCPUs (AMD EPYC).", "BoltzTraP2, band interpolation and Boltzmann transport (16 atoms, 14 bands, 81 irreducible k-points): 5 s on 4 vCPUs (Intel Xeon).", "BoltzTraP2, band interpolation and search for valleys (16 atoms, 14 bands, 81 irreducible k-points): 2 s on 4 vCPUs (Intel Xeon).", "Together these used 9.8 vCPU-minutes."]}}